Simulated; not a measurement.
{"formula": "Mg2HgSe3", "space_group": "Cc", "property": "point defect", "of": {"defect": "Se on Hg's site"}, "method": {"name": "r²SCAN+rVV10 supercell at one k-point, searched from several starting structures in PBEsol, corrected for its size, and set against HSE06's band edges", "program": "VASP 6.6.1, with our DFT code for the band edges and the permittivity, and pydefect 0.10.1 for the correction"}, "notes": ["Charges from +4 to −2 were calculated, in a supercell of 48 atoms whose images lie 11.2 Å apart. There, at one mean-value k-point, away from Γ, VASP relaxed 25 defect structures with PBEsol, and then, with r²SCAN+rVV10, the best at each charge that the defect held. A relaxation stops, often at its first step in the second functional, once it is predicted to gain under 4 meV more in the first or 8 meV in the second, and that gain is counted. One that runs out of steps may have up to 50 meV left. The size correction (after Kumagai and Oba) uses a static permittivity of 9.6 to 10.8 by axis.", "Only the nearest neighbours are listed, so longer bonds may be left out.", "The remaining notes are on the crystal's structure and ground state.", "The gap in r²SCAN+rVV10 is typically 20 to 30% too narrow, by our tests."], "caution": "Some of these results are doubtful; see the notes after them.", "values": {"host_band_gap_eV": 2.2, "stable_charges": [2, 1, 0, -2], "further_charges_may_be_stable": true, "transition_levels": [{"charges": "+2/+1", "above_valence_band_eV": 0.37, "below_conduction_band_eV": 1.83}, {"charges": "+1/0", "above_valence_band_eV": 0.67, "below_conduction_band_eV": 1.53}, {"charges": "0/-2", "above_valence_band_eV": 1.79, "below_conduction_band_eV": 0.41}], "formation_energy_with_fermi_level_at_valence_band_top_eV": {"+2": 0.6, "+1": 0.97, "0": 1.64, "-1": 3.45, "-2": 5.22}, "formation_energy_with_fermi_level_in_mid_gap_eV": 1.64, "growth_for_these_energies": {"favours_the_defect": "most", "chemical_potentials_from_elements_at_0_K_eV": {"Se": -0.07, "Hg": -0.44}, "in_equilibrium_with": ["the phases into which the crystal would decompose, in its place", "solid HgSe from the Materials Project", "solid MgSe from the Materials Project", "solid MgSe₂ from the Materials Project"]}, "opposite_growth": {"chemical_potentials_from_elements_at_0_K_eV": {"Se": -0.51, "Hg": 0.0}, "in_equilibrium_with": ["the phases into which the crystal would decompose, in its place", "elemental Hg", "solid HgSe from the Materials Project"], "adds_to_formation_energy_eV": 0.88}, "unpaired_electrons": {"+2": 0, "+1": 1, "0": 0, "-2": 0}, "capture_of_a_carrier": {"charge_before": 1, "captures": "electron", "zero_phonon_line_eV": 1.53, "relaxation_energy_eV": 0.68, "mean_phonon_energy_meV": 23, "huang_rhys_factor": 30.0, "classical_barrier_to_nonradiative_capture_eV": 0.27, "emission_peak_if_radiative_eV": 0.85, "emission_width_at_300_K_eV": 0.45}}, "structure": {"cell": {"a": 7.337, "b": 12.709, "c": 7.361, "beta": 109.6}, "sites": [["Mg", "4a", 0, 0.0821, 0], ["Mg", "4a", 0.0043, 0.2491, 0.5003], ["Hg", "4a", 0.0036, 0.4137, -0.0001], ["Se", "4a", 0.3707, 0.0876, 0.116], ["Se", "4a", 0.3745, 0.2571, 0.6309], ["Se", "4a", 0.3896, 0.4161, 0.1309]], "relaxed_in": "r²SCAN+rVV10", "starting_structure": "a calculated one from the Alexandria database"}, "ground_state": {"method": "r²SCAN+rVV10", "program": "our DFT code", "energy_above_hull_meV_per_atom": 33, "magnetic_order": "none"}, "notes_on_the_results": {"notes": ["Aligned by the mean electrostatic potential, HSE06's valence-band top lies 0.30 eV below r²SCAN+rVV10's, and its conduction-band bottom 0.18 eV above r²SCAN+rVV10's, whose gap is 1.72 eV with the supercell's settings. These values leave out spin–orbit coupling, which narrows the ground state's gap by 0.10 eV. Unless it is said below, a deep level stays put while those edges move, so its depth changes by that edge's shift.", "The level (0/−2) takes more than one electron at once, but there the charge −1 lies 0.02 eV higher, so near that a negative U isn't shown.", "At a charge of +2, it has 4 Se at 2.50 to 2.68 Å, where Hg had 4 Se at 2.67 Å. At a charge of +1, with one unpaired electron and 85% of the atoms' spin on two Se, it has 4 Se at 2.53 to 3.05 Å, where Hg had 4 Se at 2.67 Å, and lies 0.6 Å off the site. At a charge of 0, it has 3 Se at 2.56 to 2.62 Å, where Hg had 4 Se at 2.67 Å (of which 1 Se is now 3.42 Å away), and lies 1.0 Å off the site. At a charge of −2, it has 2 Se at 2.48 to 2.96 Å and 2 Mg at 2.64 to 2.71 Å, where Hg had 4 Se at 2.67 Å (of which 2 Se are now 3.67 Å away), and lies 1.7 Å off the site, and one Se atom has moved 1.1 Å away from the defect's site.", "These energies put the crystal 33 meV per atom above its competing phases of other formulas, so it is taken as level with them, which narrows the chemical potentials' range or fixes them.", "At a charge of +1 the defect can capture an electron from the conduction-band bottom, which frees 1.53 eV. The atoms then move, by 5.7 amu^½ Å in mass-weighted distance, and give 0.68 eV to phonons, so the emission peaks at 0.85 eV. Of that relaxation, 0.14 eV is the correction for the cell's size, mostly for the ions' polarisation beyond it. The motion and its forces are only those within the cell. By the forces that set off that motion, the phonons' mean energy is 23 meV, and so the Huang–Rhys factor is 30. That makes the band 0.29 eV wide at half its height in the cold, and 0.45 eV at 300 K. The two states' parabolas cross 0.27 eV up, which is the classical barrier to capture without light. Any error in HSE06's gap passes into these energies. Stiff modes rule the phonons' mean energy, so the Huang–Rhys factor is a lower bound. In our tests in GaN, this method's emission peaks were 0.15 to 0.9 eV too low."], "on_the_method": {"known_error": "This sort of defect wasn't checked systematically, but donors' levels deeper than 0.1 eV were 0.4 eV from measured ones on average, and anion vacancies' 0.6 eV; formation energies were 0.5 eV off for Schottky and Frenkel pairs, nearly all in halides, and a like calculation of neutral oxygen vacancies was 0.8 eV off."}}, "run_times": {"this_property": ["Our DFT code, r²SCAN single point, 2 runs (12 atoms): 9 s (3×3×3 k-mesh) and 46 s (5×5×5 k-mesh) on 4 vCPUs.", "Our DFT code, r²SCAN single point with band energies, 2 runs (12 atoms, 3×3×3 k-mesh): 12 s (bands at 13 k-points) and 52 s (bands at 78 k-points) on 4 vCPUs.", "Our DFT code, HSE06 single point with band energies (12 atoms, 3×3×3 k-mesh, bands at 2 k-points): 83 s on 16 vCPUs (AMD EPYC).", "Our DFT code, r²SCAN single point with band energies (12 atoms, 4×4×4 k-mesh, bands at 4 k-points): 14 s on 4 vCPUs (AMD EPYC 9R45).", "Our DFT code, r²SCAN DFPT Γ-point phonons, permittivity and Born charges with their ground state (12 atoms, 60 k-points, further k-points of its own for the field's response): 4.9 min on 4 vCPUs (AMD EPYC 9R45).", "pydefect, finite-size charge corrections, 25 runs: 1 to 3 s each on 4 vCPUs, summing to 55 s.", "Its runs, timed or not, include those on the perfect crystal, and any on an element, but not those behind its hull of competing phases."]}}